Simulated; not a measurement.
{"formula": "NbGaSi", "space_group": "Cmcm", "property": "relaxed structure and formation energy", "method": {"name": "r²SCAN", "program": "dft", "known_error": "On alloys and other crystals with few anions or none in our tests, it missed measured formation enthalpies by 0.05 eV per atom and volumes by 1.5% on average. Its competing phases and elements may have used one too. Put on one zero, their energies agreed within 0.13 meV per atom in nine of ten, but about one magnetic run in fifty ended in another state."}, "notes": ["A learned potential took the relaxation's first steps, and DFT finished it. No distortion of lower symmetry was looked for, except any that an order of spins or orbitals brings, so the crystal may be unstable against one.", "The hull is built from a list of measured and predicted phases of these elements, in the same method. Most of those were relaxed by a learned potential and then loosely by DFT, which in a few left the potential's cell as it was.", "In our tests the cohesive energies of 22 transition metals missed by 0.4 eV per atom on average, and a compound carries its elements' errors in proportion.", "The states at the Fermi level are averaged over about 0.1 eV.", "The formation energy is relative to bcc Nb, α-Ga and diamond Si.", "Our list of phases has no other structure of this formula, so none was compared."], "values": {"formation_energy_eV_per_atom": -0.481, "energy_above_hull_meV_per_atom": 0, "cohesive_energy_eV_per_atom": 5.13, "band_gap_eV": 0.0, "states_at_fermi_level_per_eV_per_atom": 0.22, "unenhanced_sommerfeld_coefficient_mJ_per_K2_per_mol_of_atoms": 0.51, "density_g_per_cm3": 6.85, "volume_Å3_per_atom": 15.4, "magnetic_order": "none", "dimensions_of_bonding": 3, "is_polar": false, "nearest_neighbours_Å": {"Si–Si": 2.44, "Ga–Ga": 2.56, "Nb–Si": 2.62}, "neighbours": {"Nb": "6 Si (4 at 2.62 and 2 at 2.82 Å), 4 Ga (2 at 2.81 and 2 at 2.83 Å) and 2 Nb at 3.27 Å", "Ga": "4 Ga at 2.56 Å and 4 Nb (2 at 2.81 and 2 at 2.83 Å)", "Si": "2 Si at 2.44 Å and 6 Nb (4 at 2.62 and 2 at 2.82 Å)"}, "shortest_distances_of_other_pairs_Å": {"Ga–Si": 3.26}, "lowest_mixture_of_other_formulas": [{"formula": "NbGa3", "space_group": "I4/mmm", "share_of_atoms": 0.444, "formation_energy_eV_per_atom": -0.348, "structure_is_from": "the Materials Project"}, {"formula": "NbSi2", "space_group": "P6_422", "share_of_atoms": 0.429, "formation_energy_eV_per_atom": -0.535, "structure_is_from": "the Materials Project"}, {"formula": "Nb5Si3", "space_group": "I4/mcm", "share_of_atoms": 0.127, "formation_energy_eV_per_atom": -0.738, "structure_is_from": "the Materials Project"}], "energy_above_that_mixture_meV_per_atom": -4}, "structure": {"cell": {"a": 3.605, "b": 14.103, "c": 3.635}, "sites": [["Nb", "4c", 0, 0.0964, 0.25], ["Ga", "4c", 0, 0.7496, 0.25], ["Si", "4c", 0, 0.4423, 0.25]], "relaxed_in": "r²SCAN", "before_relaxation": {"source": "a calculated one from the Alexandria database", "space_group": "Cmcm", "cell": {"a": 3.622, "b": 14.202, "c": 3.664}, "sites": [["Nb", "4c", 0, 0.0964, 0.25], ["Ga", "4c", 0, 0.7499, 0.25], ["Si", "4c", 0, 0.4416, 0.25]]}}, "notes_on_the_results": {"notes": ["The relaxed crystal is itself among the listed phases, one from Alexandria.", "No lower state came from starting with parallel spins.", "Its electrons could fill whole bands, but these overlap the next by at least 0.84 eV."]}, "run_times": {"relaxation_and_ground_state": ["The learned potential PET-MAD, first guess at the structure, which DFT may not use (6 atoms): 7 s on 4 vCPUs (AMD EPYC).", "r²SCAN single point, 5 runs (6 atoms): from 3 s (384 k-points, light settings) to 22 s (1,080 k-points) on 4 vCPUs, summing to 43 s.", "r²SCAN relaxation (6 atoms, 400 k-points, 6 steps): 17 s on 4 vCPUs (Intel Xeon Platinum 8488C).", "r²SCAN single point with band energies, 4 runs (6 atoms, 540 k-points): from 9 s (bands at 51 k-points) to 76 s (bands at 1,286 k-points) on 4 vCPUs, summing to 2.0 min.", "Together these used 13 vCPU-minutes."]}}